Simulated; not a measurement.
{"formula": "LiMnO2", "space_group": "Pmmn", "property": "lattice thermal conductivity", "of": {"temperature_K": 600}, "method": {"name": "the phonons' Boltzmann equation with three-phonon, four-phonon and isotope scattering but none by spins, and wave-like tunnelling between branches, on forces from r²SCAN+U", "program": "The DFT code, phono3py 4.13 and FourPhonon 1.3, with our own scripts for the force constants", "known_error": "In our tests near 300 K, some in PBEsol, crystals that were too anharmonic for this method or had imaginary modes came out at 0.3 to 4 times the measured value."}, "notes": ["An element's sites are numbered in the order in which the structure lists them.", "Wavevectors q are in the reciprocal axes of the conventional cell.", "The remaining notes are on the crystal's structure and ground state.", "A real form can lie above another if it is made at high pressure or temperature. DFT can also misrank two forms, as r²SCAN puts rutile above anatase, and hcp Co above bcc.", "In our tests on oxides, the gap in r²SCAN with a U missed measured ones by 0.5 eV on average, and was about as often too wide as too narrow.", "r²SCAN+U can choose the wrong magnetic order, or give one to a crystal that really has none."], "caution": "Some of these results are doubtful; see the notes after them.", "values": {"conductivity_W_per_m_K": null}, "structure": {"origin_choice": 2, "cell": {"a": 2.81, "b": 4.575, "c": 5.731}, "sites": [["Li", "2a", 0.25, 0.25, 0.1169], ["Mn", "2a", 0.25, 0.25, 0.6354], ["O", "2b", 0.25, 0.75, 0.1402], ["O", "2b", 0.25, 0.75, 0.6]], "relaxed_in": "r²SCAN+U (U = 1.7 eV on Mn)", "starting_structure": "a measured one from the Crystallography Open Database"}, "ground_state": {"method": "r²SCAN+U", "program": "dft", "energy_above_hull_meV_per_atom": 10, "magnetic_order": "antiferromagnetic"}, "notes_on_the_results": {"notes": ["The conductivity isn't settled, since at 600 K the calculated widths of its phonons are on average 27.1% of their frequencies, counting none as over 100%, and we trust this perturbation theory only up to 8%. Without four-phonon scattering, whose calculated rates are unsure once they are so high, the mean width would be 9.5%. The fitted force constants give no imaginary phonon.", "The solution itself came to 2.54 W/(m K), as a mean over directions. That and the figures below may be far off, and count as no values. In our tests, crystals that were too anharmonic mostly came out at 0.4 to 0.9 times their measured conductivities, but CuI at 4 times. The force constants were fitted to the forces in 68 randomly displaced supercells, with Born charges found by perturbation theory with PBEsol+U, on the crystal as relaxed in that, with a U of 3.9 eV on Mn.", "By direction, the solution came to 4.35 W/(m K) along a, 1.74 along b and 1.53 along c.", "The forces are those of the antiferromagnetic state that was calculated, at 0 K. Its spins or orbitals then have less symmetry than the crystal, so the fit averages the force constants over their domains, and misses the harmonic forces by 2.6%. Heat that the spins carry is left out, and so is their scattering of phonons. That scattering would lower the lattice's part, above all where the spins are disordered. In our test at 300 K, MnF₂, MnO and MnTe, and NiO and Fe₂O₃ with a U, came out at 0.7 to 1.4 times their measured conductivities, but Cr₂O₃ at 3.4 times.", "The heat capacity is 4.18 MJ/(m³ K). In displacements as large as classical thermal motion's, the cubic forces are 22% of the harmonic ones. The strongest bonds set that figure, which says little of a loosely held atom. Over all the modes, most of which carry little heat, the phonons' widths are on average 27.1% of their frequencies, and would be 9.5% without four-phonon scattering. Four-phonon collisions make 33% of the scattering of those that carry the heat.", "Half of the heat is carried by phonons below 250 cm⁻¹, and nine tenths below 582, in a spectrum that reaches 729. Half is carried by free paths of over 1.3 nm, in modes that hold 3.5% of the heat capacity. Half is carried by phonons that are faster than 3.7 km/s, and half by those that live longer than 0.34 ps. These medians follow whichever modes still carry the heat, so more scattering can raise them. Those figures are of the mean over directions. In the worst one, half of the heat is carried by modes that hold 0.43% of the heat capacity, and the carriers' velocities have a median component that way of 2.5 km/s, and their lifetimes a median of 0.39 ps. In the best, those are 3.9%, 3.2 km/s and 0.32 ps.", "By frequency, in steps of 100 cm⁻¹ from zero, the shares of the heat are 29, 8, 22, 11, 10, 12 and 8%. By branch, counted from the lowest at each wavevector, the first 6 carry 8, 21, 4, 1, 5 and 4%, and the other 18 together 58%.", "These are the 8 modes with the largest shares of the heat on this mesh of 1,071 wavevectors, each with its number of equivalent wavevectors, its frequency, speed and lifetime, and their joint share: branch 2 at q = (1/17, 1/9, 1/7), ×8, 68 cm⁻¹, 5.0 km/s, 6.7 ps, 5.6%; branch 1 at q = (0, 1/9, 0), ×2, 34 cm⁻¹, 4.2 km/s, 20 ps, 4.1%; branch 2 at q = (0, 1/9, 0), ×2, 35 cm⁻¹, 4.2 km/s, 12 ps, 2.5%; branch 2 at q = (1/17, 0, 1/7), ×4, 58 cm⁻¹, 5.2 km/s, 4.3 ps, 2.2%; branch 3 at q = (0, 1/9, 1/7), ×4, 78 cm⁻¹, 6.4 km/s, 2.6 ps, 2.1%; branch 2 at q = (1/17, 2/9, 1/7), ×8, 89 cm⁻¹, 4.5 km/s, 3.0 ps, 1.7%; branch 2 at q = (1/17, 0, 0), ×2, 30 cm⁻¹, 4.2 km/s, 7.9 ps, 1.3%; branch 2 at q = (1/17, 1/9, 0), ×4, 43 cm⁻¹, 4.0 km/s, 3.7 ps, 1.1%. The modes nearest Γ also stand for the longer waves that the mesh misses, so their shares, and those of the lowest frequencies, depend on the mesh. The four-phonon rates are sampled at random, so the lifetime and share of a mode that is scattered mostly that way can be far off.", "It would be 92% higher without four-phonon scattering, the same with one isotope of each element, and the same by relaxation times, which treat every collision as resisting the flow. The rise without four-phonon scattering is more than those collisions' share suggests, partly since it rests on modes with little other scattering, which are sampled coarsely. Tunnelling between modes gives 31% of it, or 0.78 W/(m K), which is left out of the shares of the heat above. Our own correction for the longest sound waves, which phono3py's mesh samples poorly, gives 5% of the conductivity. In grains of 100 nm, whose walls scatter every phonon, it is 2.39 W/(m K), or 94% as much. That includes 0.78 W/(m K) of tunnelling, which was calculated again with the walls' scattering added to the modes' widths. Of the heat in those grains, tunnelling aside, half is carried below 274 cm⁻¹ and nine tenths below 595, and the lowest three branches carry 27%. With tunnelling, the conductivity within such a grain is 4.23 W/(m K) along a, 1.51 along b and 1.44 along c. Tunnelling isn't calculated again for the mean values without four-phonon scattering and with one isotope of each element, but is held at 0.78 W/(m K).", "By the fitted force constants, the lowest optical mode at Γ is 92 cm⁻¹, moving the atoms mostly along b, with 65% of its kinetic energy on Li and 35% on O (35% on O1); and the lowest mode of the waves that double the cell, at q = (0, 0, 1/2), is 37 cm⁻¹, moving the atoms mostly along b, with 57% of its kinetic energy on Li and 42% on O (41% on O1). Under 40 cm⁻¹ the fit can be off by tens of cm⁻¹, and can hide a weak instability. A mode can be low because its atoms are heavy, so these shares needn't show which atom is held most loosely.", "At 600 K its phonons are strongly damped. Heat then also shifts their frequencies, which is left out, and can change the value by a third or more.", "A separate calculation of its harmonic spectrum, by frozen waves, found no imaginary mode at its own wavevectors.", "The remaining notes are on the crystal's structure and ground state.", "The crystal lies 10 meV per atom above another structure of this formula, one built by analogy with a form of LiDyO₂, in space group P2_1/c."]}, "run_times": {"this_property": ["Drawing of randomly displaced supercells: 2 s on 4 vCPUs (AMD EPYC).", "r²SCAN+U single point, 72 runs (spin-polarised): from 14 s (48 atoms, 12 k-points) to 68 s (80 atoms, 24 k-points) on 16 vCPUs (AMD EPYC), summing to 34 min.", "PBEsol+U single point, 4 runs (16 atoms, spin-polarised): from 7 s (32 k-points, light settings) to 10 s (60 k-points) on 4 vCPUs (AMD EPYC), summing to 32 s.", "PBEsol+U single point (16 atoms, 256 k-points, spin-polarised): 9 s on 16 vCPUs (AMD EPYC).", "PBEsol+U search for the lowest filling of the orbitals, 2 runs (16 atoms, 20 k-points, spin-polarised, light settings): 4 s each on 4 vCPUs (AMD EPYC).", "PBEsol+U relaxation (16 atoms, 60 k-points, spin-polarised, 5 steps): 10 s on 16 vCPUs (AMD EPYC).", "PBEsol+U single point with band energies, 2 runs (16 atoms, 256 k-points, spin-polarised): 10 s (bands at 32 k-points) and 16 s (bands at 124 k-points) on 16 vCPUs (AMD EPYC).", "PBEsol+U DFPT permittivity and Born charges with their ground state (16 atoms, 5×5×5 k-mesh, further k-points of its own for the field's response, spin-polarised): 28 s on 16 vCPUs (AMD EPYC).", "phono3py and FourPhonon, phonon Boltzmann transport with three-phonon scattering and randomly sampled four-phonon processes, after a fit of force constants to given forces (8 atoms, 1,071 three-phonon q-points): 3.2 min on 16 vCPUs (AMD EPYC).", "Together these used 10 vCPU-hours."]}}